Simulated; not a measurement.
{"formula": "LiBaLaCl6", "space_group": "P-31c", "property": "band gap", "method": {"name": "HSE06, without phonons or spin–orbit coupling, but for the values that name the coupling", "program": "dft"}, "notes": ["HSE06's band edges were sought on its k-mesh, at points where the ground state's bands lie at or near their edges, and where its own levels pointed to a narrower gap. So a place that symmetry doesn't fix is usually taken from those bands, and is only rough.", "Coordinates of k are in the reciprocal axes of the conventional cell."], "values": {"band_gap_eV": 6.57, "gap_type": "indirect", "valence_top_at": "near k = (0.28, 0, 0)", "conduction_bottom_at": "near k = (0.67, −0.33, 0.33)", "least_direct_gap_eV": 6.61, "least_direct_gap_at": "near k = (0.67, −0.33, 0.33)", "band_gap_with_spin_orbit_eV": 6.48}, "structure": {"cell": {"a": 6.907, "c": 13.181}, "sites": [["Li", "2c", "1/3", "2/3", 0.25], ["Ba", "2b", 0, 0, 0], ["La", "2d", "2/3", "1/3", 0.25], ["Cl", "12i", 0.0223, 0.3728, 0.1344]], "relaxed_in": "r²SCAN+rVV10", "starting_structure": "a calculated one from the Alexandria database"}, "ground_state": {"method": "r²SCAN+rVV10", "program": "dft", "energy_above_hull_meV_per_atom": 112, "band_gap_eV": 5.28, "magnetic_order": "none"}, "notes_on_the_results": {"notes": ["The gap with spin–orbit coupling is HSE06's, less the 0.09 eV that the coupling takes from the gap in r²SCAN on this structure."], "on_the_method": {"known_error": "In our tests on 19 halides to which it gave over 6 eV, HSE06 was 2 eV narrower than the measured gap on average."}}, "run_times": {"this_property": ["HSE06 single point with band energies (18 atoms, 12 k-points, bands at 3 k-points): 28 s on 16 vCPUs (Intel Xeon).", "r²SCAN single point, 2 runs (18 atoms): 9 s (32 k-points) and 11 s (75 k-points) on 4 vCPUs (Intel Xeon).", "r²SCAN single point with band energies, 2 runs (18 atoms, 32 k-points): 9 s (bands at 22 k-points) and 18 s (bands at 25 k-points) on 16 vCPUs (Intel Xeon).", "r²SCAN+SOC single point with band energies (18 atoms, 32 k-points, with a search for the band edges over many further k-points): 18 s on 16 vCPUs (Intel Xeon).", "Together these used 21 vCPU-minutes.", "Of these, the runs added for a study of the band edges with spin–orbit coupling (methods run: r²SCAN, r²SCAN+SOC) used 13 vCPU-minutes.", "A calculation may also rest on runs that weren't added for it."]}}